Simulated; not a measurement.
{"formula": "Nb2Ru3Ga", "space_group": "Cmmm", "property": "Bader charges", "method": {"name": "r²SCAN, with Bader's analysis of the density", "program": "our DFT code", "known_error": "In our tests on over 100 crystals, our DFT code's and VASP's mean charges of an element differed by 0.01 e in the median, and by about 0.3 e at most, in perchlorates, where our DFT code's match a calculation with all the electrons."}, "notes": ["Sites are numbered by element in the order of the structure's list, and are given only where an element's atoms differ by 0.05 e or more.", "A Bader charge is not an oxidation state: in a salt it's usually smaller, and in an alloy it also counts how the atoms share the space.", "Our own script averages the atoms' charges, and gives any maximum of the density on a bond between two like atoms of a non-metal or metalloid to those atoms.", "Electrons between the atoms, as in an electride, count as an atom's unless the density has a maximum there."], "values": {"mean_charges_e": {"Nb": 1.24, "Ru": -0.94, "Ga": 0.35}, "charges_of_unlike_sites_e": {"Ru1": -0.85, "Ru2": -0.98}, "mean_basin_volumes_Å3": {"Nb": 12.6, "Ru": 17.5, "Ga": 12.2}}, "structure": {"cell": {"a": 4.336, "b": 13.146, "c": 3.158}, "sites": [["Nb", "4i", 0, 0.3365, 0], ["Ru", "2c", 0.5, 0, 0.5], ["Ru", "4j", 0, 0.1653, 0.5], ["Ga", "2a", 0, 0, 0]], "relaxed_in": "r²SCAN", "starting_structure": "a calculated one from the Alexandria database"}, "ground_state": {"method": "r²SCAN", "program": "our DFT code", "energy_above_hull_meV_per_atom": 99, "magnetic_order": "none"}, "run_times": {"this_property": ["Our DFT code, r²SCAN single point with Bader charges (6 atoms, 972 k-points): 45 s on 4 vCPUs (Intel Xeon)."]}}